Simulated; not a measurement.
{"formula": "FrGaCr2O8", "space_group": "P-3", "property": "Bader charges", "method": {"name": "r²SCAN+U (U = 1 eV on Cr), with Bader's analysis of the density", "program": "our DFT code", "known_error": "In our tests on over 100 crystals, our DFT code's and VASP's mean charges of an element differed by 0.01 e in the median, and by about 0.3 e at most, in perchlorates, where our DFT code's match a calculation with all the electrons."}, "notes": ["Sites are numbered by element in the order of the structure's list, and are given only where an element's atoms differ by 0.05 e or more.", "A Bader charge is not an oxidation state: in a salt it's usually smaller, and in an alloy it also counts how the atoms share the space.", "Our own script averages the atoms' charges, and gives any maximum of the density on a bond between two like atoms of a non-metal or metalloid to those atoms.", "The values leave out spin–orbit coupling.", "The remaining notes are on the crystal's structure and ground state.", "Nearly all the compounds of Fr from which the hull is built are copies of like elements' compounds, so a missing competing phase is likelier than usual.", "In our tests on oxides, the gap in r²SCAN with a U missed measured ones by 0.5 eV on average, and was about as often too wide as too narrow."], "values": {"mean_charges_e": {"Fr": 0.95, "Ga": 2.11, "Cr": 2.23, "O": -0.94}, "charges_of_unlike_sites_e": {"O1": -0.84, "O2": -0.97}, "mean_basin_volumes_Å3": {"Fr": 38.7, "Ga": 6.8, "Cr": 7.3, "O": 16.6}}, "structure": {"cell": {"a": 5.233, "c": 8.508}, "sites": [["Fr", "1a", 0, 0, 0], ["Ga", "1b", 0, 0, 0.5], ["Cr", "2d", "1/3", "2/3", 0.3053], ["O", "2d", "1/3", "2/3", 0.1168], ["O", "6g", 0.0809, 0.3345, 0.3649]], "relaxed_in": "r²SCAN+U (U = 1 eV on Cr)", "starting_structure": "a guess, made by putting other elements into another crystal's structure, with its cell estimated from like compounds, by learned potentials and a fit to DFT's volumes"}, "ground_state": {"method": "r²SCAN+U", "program": "our DFT code", "energy_above_hull_meV_per_atom": 0, "magnetic_order": "none"}, "notes_on_the_results": {"notes": ["The basins leave out 5% of the cell, where the density is under 0.001 electrons per bohr³."]}, "run_times": {"this_property": ["Our DFT code, r²SCAN+U single point with Bader charges (12 atoms, 192 k-points): 36 s on 4 vCPUs (Intel Xeon)."]}}